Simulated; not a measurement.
{"material": "Hf0.25Zr0.75O2 with Ce on 3.12% of the cation sites, stress-free", "series": ["Fluorite oxides with 1 Ce on cation sites, in a cell of 32 formula units, stress-free: the host changes", "Hf0.25Zr0.75O2 with 1 X on cation sites, in a cell of 32 formula units, stress-free: the element X changes", "Hf0.25Zr0.75O2 with n Ce on cation sites, in a cell of 32 formula units, stress-free: the number n changes"], "method": "Plane-wave PAW DFT in our DFT code, with static nuclei, in a neutral periodic cell of 32 formula units, Zr24Hf7CeO64. Structures were searched with the learned potential PET-MAD, which also proposed the steps, and relaxed on r²SCAN+rVV10's forces at the k-point (¼, ¼, ¼). Values in r²SCAN, PBEsol and LDA are each relaxed again in that functional, on its own lattice, and HSE06's are single points on the r²SCAN+rVV10 structures. Energies, gaps and charges are taken on four k-points that include Γ, after a search for lower electronic states, which also tries spin in the main method, and in the others if the gap is narrow. A gap is between the last filled and the first empty level there, a defect's included. The smooth cutoff is centred at 570 eV, or 510 eV in HSE06. The cell's edges are free and its angles held, but for the monoclinic phase's own. The polar phase's long axis is a, its polar and spacer layers alternate along b, and its polar axis is c. Space groups are those of the pure oxides. Each phase was tested for a plateau by relaxing its atoms further, towards 0.001 eV/Å, and then its cell if they moved, and any fall of over 0.5 meV per formula unit was kept. The cations are in one fixed quasi-random arrangement. Coordinations are Hoppe's effective ones, with their weighted bond lengths. The search for the tetragonal phase leans against forms in which Hf and Zr lose their eighth bond, and of two searches for a sevenfold phase, one that keeps it whole is preferred to one that half collapses. Two cells' levels are lined up by the mean electrostatic potential at their O atoms. There is no vibrational, surface or interface energy.", "known_errors": ["The checks against measurements give mean differences, for r²SCAN+rVV10 unless another method is named. Our marks were set beforehand. A value's is in brackets, and changes between compositions or stresses have to be within 50% of their size, with 80% going the right way.", "The polar phase's lattice constants, against measured ones of HfO2 with Ce, Y or Zr and of ZrO2: 0.6% off on 16 values (mark 1%). This met our marks.", "The HSE06 gap, against a film of Hf0.5Zr0.5O2: 6% too high on 1 value (mark 10%). This met our marks.", "The tetragonal phase's energy over the monoclinic's at 0 K, against the heats of that change in hot HfO2 and ZrO2: 28% too high on 2 values (mark 30%); the change is 98% off. This missed our marks.", "Whether the dopants with which one lab found a high remanent polarisation (Y, La, Sr, Ba, Nd, Sm and Er) favour polar over monoclinic HfO2, at 6.25%, more than those with a low one (Al, Ga, In, Mg, Co and Ni): 42 of 42 pairs go the right way. This met our marks. The order within either group wasn't tested.", "Which way HfO2's phases move with more Y, Sr, Ba, Mg or Ce, against experiment: 5 of 6 go the right way. This met our marks. The wrong one is Mg's.", "Other dopants weren't checked, nor the effects of vacancies or strain.", "VASP's r²SCAN+rVV10 differs by 6% on 23 energies (of 36 meV per formula unit on average).", "In undoped crystals, on 33 energies (of 47 meV per formula unit on average), the differences from the RPA are 6% for r²SCAN+rVV10, 33% for r²SCAN, 13% for PBEsol, 35% for LDA and 50% for HSE06.", "A doped cell's stress-free phases are searched twice, the second time harder. So a lower form may remain.", "Another quasi-random arrangement of the dopants changed 84 energies between phases by 24% on average, and 28 meV per formula unit at most."], "doubts": ["Some of these results are doubtful; see the notes after them."], "energy_over_the_polar_phase_meV_per_formula_unit": {"monoclinic (P2₁/c)": {"r²SCAN+rVV10": -29.8, "r²SCAN": -46.3, "PBEsol": -48.1, "LDA": -34.9, "HSE06": -57.4, "methods_agree_on_the_sign": "yes"}, "antipolar orthorhombic (Pbca)": {"r²SCAN+rVV10": -14.0, "r²SCAN": -10.2, "PBEsol": -11.2, "LDA": -13.2, "HSE06": -7.5, "methods_agree_on_the_sign": "yes"}, "tetragonal (P4₂/nmc)": {"r²SCAN+rVV10": 32.6, "r²SCAN": 36.3, "PBEsol": 30.1, "LDA": 15.2, "HSE06": 36.2, "methods_agree_on_the_sign": "yes"}, "non-polar orthorhombic (Pbcn)": {"r²SCAN+rVV10": 97.8, "r²SCAN": 59.9, "PBEsol": 95.7, "HSE06": 36.9, "methods_agree_on_the_sign": "yes among these, but there is no value in LDA"}}, "lowest_of_these": {"r²SCAN+rVV10": "monoclinic", "r²SCAN": "monoclinic", "PBEsol": "monoclinic", "LDA": "monoclinic", "HSE06": "monoclinic"}, "changes": {"from": "Hf0.25Zr0.75O2, stress-free", "the monoclinic (P2₁/c) phase's energy over the polar phase's, in meV per formula unit": {"r²SCAN+rVV10": 6.6, "r²SCAN": 6.6, "PBEsol": 6.4, "LDA": 6.8, "HSE06": 6.5, "methods_agree_on_the_sign": "yes"}, "the antipolar orthorhombic (Pbca) phase's energy over the polar phase's, in meV per formula unit": {"r²SCAN+rVV10": 1.3, "r²SCAN": 1.3, "PBEsol": 1.4, "LDA": 1.3, "HSE06": 1.5, "methods_agree_on_the_sign": "too close to tell"}, "the tetragonal (P4₂/nmc) phase's energy over the polar phase's, in meV per formula unit": {"r²SCAN+rVV10": -7.7, "r²SCAN": -7.0, "PBEsol": -8.1, "LDA": -9.4, "HSE06": -6.6, "methods_agree_on_the_sign": "yes"}, "the non-polar orthorhombic (Pbcn) phase's energy over the polar phase's, in meV per formula unit": {"r²SCAN+rVV10": -0.9, "r²SCAN": 0.9, "PBEsol": -0.5, "HSE06": 5.0, "methods_agree_on_the_sign": "too close to tell among these, but there is no value in LDA", "note": "The other case's record lists a doubt on this."}, "the polar phase's gap, in eV": {"r²SCAN+rVV10": -2.08, "r²SCAN": -2.11, "PBEsol": -1.82, "LDA": -1.78, "HSE06": -1.58, "methods_agree_on_the_sign": "yes"}, "the polar phase's last filled and first empty levels, in eV": {"HSE06": [0.01, -1.57]}}, "phases": {"polar orthorhombic (Pca2₁)": {"search": "PET-MAD relaxed 51 starts, of which 51 kept this phase, and r²SCAN+rVV10 refined 2.", "r²SCAN+rVV10": {"a_b_c_A": [5.271, 5.065, 5.087], "volume_per_cation_site_A3": 33.95, "by_element": {"Ce": {"coordination": 6.7, "bond_A": 2.259, "bader_charge_e": 2.41}, "Zr": {"coordination": 6.8, "bond_A": 2.147, "bader_charge_e": 2.69}, "Hf": {"coordination": 6.8, "bond_A": 2.135, "bader_charge_e": 2.73}, "O": {"coordination": 3.4, "bond_A": 2.146, "bader_charge_e": -1.35}}, "mean_anion_shifts_from_fluorite_A": {"tetragonal_along_a": 0.354, "polar_along_c": 0.284, "antipolar_along_c": 0.28}, "rms_shift_from_the_pure_phase_A": 0.05}, "r²SCAN": {"a_b_c_A": [5.287, 5.076, 5.102]}, "PBEsol": {"a_b_c_A": [5.259, 5.057, 5.077]}, "LDA": {"a_b_c_A": [5.215, 5.021, 5.037]}, "gap_eV": {"r²SCAN+rVV10": 2.41, "r²SCAN": 2.37, "PBEsol": 2.13, "LDA": 2.19, "HSE06": 4.04}}, "monoclinic (P2₁/c)": {"search": "PET-MAD relaxed 51 starts, of which 51 kept this phase, and r²SCAN+rVV10 refined 2.", "r²SCAN+rVV10": {"a_b_c_A": [5.291, 5.133, 5.233], "angles_deg": [90.0, 90.0, 99.1], "volume_per_cation_site_A3": 35.08, "by_element": {"Ce": {"coordination": 6.7, "bond_A": 2.249, "bader_charge_e": 2.41}, "Zr": {"coordination": 6.7, "bond_A": 2.143, "bader_charge_e": 2.68}, "Hf": {"coordination": 6.7, "bond_A": 2.131, "bader_charge_e": 2.72}, "O": {"coordination": 3.4, "bond_A": 2.143, "bader_charge_e": -1.34}}}, "r²SCAN": {"a_b_c_A": [5.334, 5.159, 5.225], "angles_deg": [90.0, 90.0, 99.4]}, "PBEsol": {"a_b_c_A": [5.301, 5.135, 5.213], "angles_deg": [90.0, 90.0, 99.5]}, "LDA": {"a_b_c_A": [5.244, 5.091, 5.183], "angles_deg": [90.0, 90.0, 99.4]}, "gap_eV": {"r²SCAN+rVV10": 2.48, "r²SCAN": 2.43, "PBEsol": 2.2, "LDA": 2.27, "HSE06": 4.1}, "last_filled_and_first_empty_levels'_shifts_from_the_polar_phase_eV": {"HSE06": [0.0, 0.06]}}, "antipolar orthorhombic (Pbca)": {"search": "PET-MAD relaxed 51 starts, of which 51 kept this phase, and r²SCAN+rVV10 refined 2.", "r²SCAN+rVV10": {"a_b_c_A": [5.26, 5.038, 5.088], "volume_per_cation_site_A3": 33.71, "by_element": {"Ce": {"coordination": 6.8, "bond_A": 2.262, "bader_charge_e": 2.41}, "Zr": {"coordination": 6.8, "bond_A": 2.15, "bader_charge_e": 2.69}, "Hf": {"coordination": 6.9, "bond_A": 2.138, "bader_charge_e": 2.73}, "O": {"coordination": 3.4, "bond_A": 2.148, "bader_charge_e": -1.35}}}, "r²SCAN": {"a_b_c_A": [5.269, 5.051, 5.103]}, "PBEsol": {"a_b_c_A": [5.25, 5.03, 5.078]}, "LDA": {"a_b_c_A": [5.211, 4.993, 5.037]}, "gap_eV": {"r²SCAN+rVV10": 2.54, "r²SCAN": 2.48, "PBEsol": 2.25, "LDA": 2.32, "HSE06": 4.15}, "last_filled_and_first_empty_levels'_shifts_from_the_polar_phase_eV": {"HSE06": [-0.12, -0.01]}}, "tetragonal (P4₂/nmc)": {"search": "PET-MAD relaxed 51 starts, of which 51 kept this phase, and r²SCAN+rVV10 refined 2.", "r²SCAN+rVV10": {"a_b_c_A": [5.204, 5.085, 5.085], "volume_per_cation_site_A3": 33.64, "by_element": {"Ce": {"coordination": 7.6, "bond_A": 2.29, "bader_charge_e": 2.42}, "Zr": {"coordination": 6.7, "bond_A": 2.156, "bader_charge_e": 2.7}, "Hf": {"coordination": 6.6, "bond_A": 2.142, "bader_charge_e": 2.74}, "O": {"coordination": 3.3, "bond_A": 2.157, "bader_charge_e": -1.35}}, "rms_shift_from_the_pure_phase_A": 0.04, "share_of_Hf_and_Zr_with_eight_bonds_of_those_that_vacancies_allow": 1}, "r²SCAN": {"a_b_c_A": [5.23, 5.096, 5.097]}, "PBEsol": {"a_b_c_A": [5.183, 5.074, 5.075]}, "LDA": {"a_b_c_A": [5.116, 5.036, 5.037]}, "gap_eV": {"r²SCAN+rVV10": 2.8, "r²SCAN": 2.74, "PBEsol": 2.51, "LDA": 2.59, "HSE06": 4.34}, "last_filled_and_first_empty_levels'_shifts_from_the_polar_phase_eV": {"HSE06": [-0.21, 0.1]}}, "non-polar orthorhombic (Pbcn)": {"search": "PET-MAD relaxed 51 starts, of which 50 kept this phase, and r²SCAN+rVV10 refined 2.", "r²SCAN+rVV10": {"a_b_c_A": [5.637, 5.017, 5.195], "volume_per_cation_site_A3": 36.73, "by_element": {"Ce": {"coordination": 5.9, "bond_A": 2.236, "bader_charge_e": 2.43}, "Zr": {"coordination": 5.7, "bond_A": 2.096, "bader_charge_e": 2.7}, "Hf": {"coordination": 5.8, "bond_A": 2.084, "bader_charge_e": 2.74}, "O": {"coordination": 2.9, "bond_A": 2.096, "bader_charge_e": -1.35}}}, "r²SCAN": {"a_b_c_A": [5.722, 4.991, 5.236]}, "PBEsol": {"a_b_c_A": [5.67, 4.991, 5.199]}, "gap_eV": {"r²SCAN+rVV10": 2.55, "r²SCAN": 2.55, "PBEsol": 2.31, "HSE06": 4.23}, "last_filled_and_first_empty_levels'_shifts_from_the_polar_phase_eV": {"HSE06": [-0.32, -0.12]}}}, "r²SCAN+rVV10_structure_of_the_polar_phase": {"cell_A": [[10.541, 0.0, 0.0], [0.0, 10.131, 0.0], [0.0, 0.0, 10.174]], "fractional_positions": {"Ce": "0.0109 0.0026 0.0038", "Zr": "0.0155 0.0086 0.5002; 0.9853 0.2451 0.2524; 0.0148 0.5087 0.9991; 0.0166 0.5088 0.5002; 0.9841 0.7388 0.2519; 0.9847 0.7391 0.7458; 0.2378 0.0086 0.2540; 0.2353 0.0097 0.7477; 0.2661 0.2418 0.9993; 0.2653 0.2425 0.5006; 0.2357 0.5093 0.2495; 0.2349 0.5079 0.7506; 0.2680 0.7391 0.9993; 0.5159 0.0091 0.9993; 0.5157 0.0095 0.4996; 0.5153 0.5082 0.4998; 0.4848 0.7421 0.2496; 0.4854 0.7419 0.7495; 0.7338 0.0108 0.2494; 0.7653 0.2417 0.5006; 0.7337 0.5089 0.2499; 0.7337 0.5069 0.7488; 0.7638 0.7388 0.9974; 0.7648 0.7427 0.5006", "Hf": "0.9840 0.2415 0.7505; 0.2674 0.7417 0.5011; 0.4839 0.2426 0.2495; 0.4841 0.2411 0.7509; 0.5160 0.5077 0.0002; 0.7333 0.0097 0.7489; 0.7639 0.2443 0.0003", "O": "0.1368 0.1468 0.1300; 0.1165 0.1447 0.3770; 0.1327 0.1453 0.6251; 0.1215 0.1509 0.8717; 0.0660 0.4128 0.1823; 0.1840 0.4105 0.4306; 0.0666 0.4098 0.6814; 0.1848 0.4123 0.9335; 0.1342 0.6455 0.1253; 0.1177 0.6455 0.3767; 0.1356 0.6440 0.6245; 0.1164 0.6430 0.8741; 0.0723 0.9082 0.1961; 0.1870 0.9121 0.4383; 0.0655 0.9112 0.6837; 0.1896 0.9064 0.9264; 0.3856 0.1070 0.1261; 0.3677 0.1084 0.3763; 0.3848 0.1074 0.6257; 0.3678 0.1056 0.8751; 0.3175 0.3407 0.1814; 0.4338 0.3414 0.4283; 0.3174 0.3398 0.6812; 0.4339 0.3410 0.9290; 0.3852 0.6051 0.1249; 0.3658 0.6078 0.3754; 0.3841 0.6066 0.6250; 0.3681 0.6045 0.8755; 0.3187 0.8408 0.1793; 0.4334 0.8413 0.4297; 0.3178 0.8400 0.6794; 0.4368 0.8388 0.9307; 0.6327 0.1470 0.1249; 0.6154 0.1459 0.3747; 0.6339 0.1444 0.6260; 0.6150 0.1451 0.8750; 0.5656 0.4099 0.1792; 0.6841 0.4106 0.4307; 0.5663 0.4078 0.6797; 0.6820 0.4102 0.9309; 0.6335 0.6441 0.1255; 0.6155 0.6448 0.3761; 0.6339 0.6437 0.6260; 0.6155 0.6426 0.8758; 0.5689 0.9100 0.1795; 0.6835 0.9108 0.4288; 0.5673 0.9106 0.6798; 0.6863 0.9112 0.9282; 0.8778 0.1157 0.1299; 0.8661 0.1067 0.3769; 0.8841 0.1060 0.6263; 0.8590 0.1135 0.8712; 0.8166 0.3449 0.1784; 0.9335 0.3413 0.4307; 0.8181 0.3405 0.6799; 0.9344 0.3388 0.9312; 0.8827 0.6078 0.1244; 0.8660 0.6070 0.3747; 0.8834 0.6057 0.6235; 0.8653 0.6007 0.8736; 0.8233 0.8480 0.1721; 0.9334 0.8394 0.4317; 0.8160 0.8415 0.6795; 0.9317 0.8273 0.9241"}}, "notes_on_the_results": {"doubts": ["In LDA, the Pbcn phase relaxed to a structure nearer to the tetragonal phase. It ended 0.06 Å rms from the pure tetragonal phase, with 0 atoms over 0.7 Å from its sites, and 4% of the way to the polar phase."]}, "run_times": ["one phase's search with PET-MAD, and its r²SCAN+rVV10 relaxations in our DFT code, 10 runs (96 atoms): 123 to 648 s each on 8 vCPUs (AMD EPYC, Intel Xeon).", "tighter r²SCAN+rVV10 relaxations of the phases in our DFT code, 5 runs (96 atoms): 77 to 272 s each on 8 vCPUs (Intel Xeon).", "r²SCAN+rVV10 single points in our DFT code, with a search for lower electronic states and Bader charges (96 atoms): 1,171 s on 8 vCPUs (AMD EPYC).", "the phases, bands and saddle relaxed again in r²SCAN, in our DFT code, with steps from PET-MAD (96 atoms): 1,272 s on 8 vCPUs (AMD EPYC).", "tighter r²SCAN relaxations of the phases in our DFT code (96 atoms): 365 s on 8 vCPUs (Intel Xeon).", "r²SCAN single points in our DFT code, with a search for lower electronic states (96 atoms): 1,112 s on 8 vCPUs (Intel Xeon).", "the phases, bands and saddle relaxed again in PBEsol, in our DFT code, with steps from PET-MAD (96 atoms): 844 s on 8 vCPUs (AMD EPYC).", "tighter PBEsol relaxations of the phases in our DFT code (96 atoms): 561 s on 8 vCPUs (Intel Xeon).", "PBEsol single points in our DFT code, with a search for lower electronic states (96 atoms): 373 s on 8 vCPUs (AMD EPYC).", "the phases, bands and saddle relaxed again in LDA, in our DFT code, with steps from PET-MAD (96 atoms): 1,669 s on 8 vCPUs (AMD EPYC).", "tighter LDA relaxations of the phases in our DFT code (96 atoms): 255 s on 8 vCPUs (Intel Xeon).", "LDA single points in our DFT code, with a search for lower electronic states (96 atoms): 711 s on 8 vCPUs (Intel Xeon).", "HSE06 single points in our DFT code, with a search for lower electronic states, 2 runs (96 atoms): 100 to 109 s each on one H100.", "r²SCAN+rVV10 single points in our DFT code, with a search for lower electronic states (96 atoms): 485 s on 8 vCPUs (Intel Xeon)."]}